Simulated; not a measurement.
{"property": "core-level binding energies and their shifts (XPS)", "surface": "β-Si₃N₄(0001) with 6.0 NH₂ and 6.0 NH per nm²", "species": "Ti(OiPr)4 (tetraisopropoxotitanium), adsorbed whole. Its Ti is bonded to 1 N of the surface. It accepts 1 hydrogen bond.", "structure_from": "r²SCAN+rVV10 in our DFT code relaxed it, after a search with a learned potential. It's the lowest structure found in which the adsorbate stays whole, and its reactions, which may lead lower, weren't searched for. In that functional it lies at -1.14 eV from the clean slab and the free adsorbate.", "series": ["Core levels after adsorption of compounds of Ti on β-Si₃N₄(0001) with 6.0 NH₂ and 6.0 NH per nm², changing the ligands", "Core levels after adsorption of Ti(OiPr)4 on the metals, nitrides and oxides that meet in selective deposition, changing the surface", "Core levels after adsorption of Ti(OiPr)4 on β-Si₃N₄(0001), changing how the surface is ended"], "slab": "The slab was cut from the bulk crystal, with five atomic planes. Its lowest layers are held at the bulk's places, and their cut bonds are capped with H. Its top was annealed with the learned potential PET-MAD-S 1.6, and r²SCAN+rVV10 then chose among several forms. Here its cell has 45 Si, 69 N, 73 H, Ti, 12 C and 4 O in all, on 1.50 nm², which makes 0.67 of the added species per nm². The crystal's own narrow channels run straight through the slab, to its held back.", "definition": "A binding energy is the energy that takes one electron out of that atom's core shell, with the other electrons relaxed and the nuclei held, as in the main line of an X-ray photoelectron spectrum (XPS). It counts from the clean face's vacuum level, with the substrate's own lines held where they are on the clean face, as spectra are aligned in practice. A measured spectrum counts from the sample's Fermi level, and so lies several eV lower, so it's the distances between the lines here, the substrate's included, that compare with one. A shift is this line less the other, so that a positive one is a higher binding energy. Its initial-state part is the change in the depth of the shell's Kohn–Sham level without a hole, and its final-state part is the rest, which is negative where the hole is better screened. Satellites, multiplets and vibrations are left out.", "method": "Plane-wave PAW DFT in VASP 6.6.1, in r²SCAN, HSE06 and PBEsol, all on that one structure, with a cutoff of 450 eV, real-space projectors, Gaussian smearing of 0.05 eV, the Γ point, and the Coulomb kernel cut off across the vacuum. The PAW files are Si_GW, N_GW, H, Ti_sv, C and O. Each energy is the difference of two self-consistent total energies, with and without the hole (ΔSCF). The hole is spherical and has no spin, and the rest of the core is frozen. The runs have no spin. The electron leaves the slab. Our own classical correction turns the thin slab, with a hole in every cell, into a thick solid with one hole. It treats the hole as a charge in a layered dielectric (after Komsa and Pasquarello, Phys. Rev. Lett. 110, 095505, 2013), whose permittivity is the slab's own answer to a field in r²SCAN. With a hole the bands' fillings are held, with few or no empty bands, so VASP's warnings of too few bands and of their order are expected. The energy is minimised until a step gains under 3 meV, or for at most 16 steps (twice, if those still gain over 30), in PBEsol from the ground state's orbitals, and then in each other functional from the last one's. That aims at the state which grows out of the ground state, though where the hole pulls an empty level down, electrons can drift into it. Charges are Bader's, from critic2, and count the hole's own. They're only a rough guide to a shift, since a hole makes its atom's basin swell, and the border between two atoms of one element moves easily. So a species' gain of Bader electrons overstates what the hole draws from the slab, most of all where its atom is bonded to the surface. A bond here is a distance within about 0.4 Å of the sum of two covalent radii.", "scale": "The calculation gives only differences, so each functional is made to match one measured line of each element, which no shift depends on: Ti 2p3/2 at 453.8 eV from the Fermi level in titanium (as given by the X-Ray Data Booklet), with HSE06 made to match r²SCAN on TiCl4 gas instead; O 1s at 539.9 eV in H2O gas (as given by Ozaki et al., 2016); C 1s at 290.84 eV in CH4 gas (as given by Wang and Chong, 2025); N 1s at 405.52 eV in NH3 gas (as given by Jana and Herbert, 2023); Si 2p3/2 at 107.1 eV in SiH4 gas (our estimate from the 107.3 eV that Ozaki et al., 2016 give for Si 2p, which we take for the doublet's centre). ", "known_errors": "Our lab check was on OH, water and small molecules on oxides, half of them on TiO₂. r²SCAN missed 14 measured shifts between two lines of one element in one sample by 0.30 eV on average, or 11% of their mean size (HSE06 by 0.31 eV and PBEsol by 0.29 eV), and by 1.1 at most, and had the right sign in 14 of the 14 of 0.2 eV or more. It missed 4 distances between lines of unlike elements by 0.34 eV on average, or 0.16% (HSE06 by 0.26 eV and PBEsol by 0.53 eV), and by 0.5 at most. That met our own marks. It had no case like this one, with such a species on this sort of substrate, so these values' errors may be larger. A transition metal's own line in a compound is less sure: r²SCAN missed 6 measured shifts of Ti, Cr, Fe and Co between gases by 0.45 eV on average, or 18% (HSE06 by 0.30 eV). The scale of Ti is set in a metallic crystal, and carries over to other materials less well. On such scales r²SCAN's binding energies of gases were off from measurements by -0.1 to +0.1 eV for Sn, -1.2 to -0.3 eV for Ti, -1.1 to -0.3 eV for Cr, +0.3 to +0.4 eV for Fe and +0.2 to +0.9 eV for Co (at most 0.3%), and no other element was tested. A distance between such a line and another element's has that error too, and shifts between like compounds should be surer. On the molecules by which we chose the PAW files, r²SCAN's shifts differed on average from those of all-electron PySCF, whose whole core relaxes, by 0.09 eV for Ti (3%; 3 molecules; 0.10 eV in the final-state part alone), 0.03 eV for O (2%; 8 molecules; 0.05 eV in the final-state part alone), 0.05 eV for C (1%; 10 molecules; 0.03 eV in the final-state part alone), 0.04 eV for N (1%; 8 molecules; 0.02 eV in the final-state part alone) and 0.18 eV for Si (7%; 6 molecules; 0.11 eV in the final-state part alone). In tests on a few insulators and semiconductors, a line moved by 0.03 eV on average and 0.16 at most with the holes twice as far apart, at the same coverage (21 holes, in PBEsol); by 0.03 eV on average and 0.10 at most with a thicker slab (9 holes, in PBEsol); by 0.01 eV on average and 0.08 at most with a finer k-mesh (15 holes, in PBEsol); by 0.03 eV on average and 0.13 at most with a cutoff of 600 eV and exact projectors (9 holes, in r²SCAN). Between our thin slabs of one compound, the distance of the substrate's own lines from each other varies by up to about 0.4 eV (0.7 in SrTiO₃). No shift of a surface species from a free molecule was checked against measurements, and such a one also has the error of the face's vacuum level. The lines are for this coverage, and include the field of the species in the other cells. In three PBEsol tests outside metals, a quarter of the coverage moved a line by 0.14 to 0.37 eV, or 14 to 27% of the species' change to the vacuum level. A line also depends on its structure: bonds 0.02 Å shorter moved one molecule's Hf 4f by 0.22 eV.", "substrate": {"about": "Its own lines are of a hole on one atom near the clean slab's middle, which is only 4 Å under its outermost atoms, moved by their initial-state shifts to the mean of that element's atoms there.", "binding_energy_eV": {"Si 2p3/2": {"r²SCAN": 104.67, "HSE06": 104.68, "PBEsol": 104.55}, "N 1s": {"r²SCAN": 400.42, "HSE06": 400.44, "PBEsol": 400.55}}, "standard_deviation_of_those_atoms'_levels_in_r²SCAN_eV": {"Si": 0.05, "N": 0.1}, "electronic_permittivity_in_the_slab's_middle_in_r²SCAN": 4.1, "change_of_the_vacuum_level_from_the_clean_face's_in_r²SCAN_eV": 0.28}, "lines": [{"line": "Ti 2p3/2", "atom": "Ti1", "which_is": "Ti in Ti(OiPr)4, bonded to 4 O, and to N of the surface", "atoms_like_it_with_itself": 1, "bond_lengths_ang": {"O": [1.83, 1.83, 1.85, 1.86], "surface N": [2.39]}, "height_over_the_clean_face's_outermost_heavy_atom_ang": 2.4, "rerun": "So r²SCAN and HSE06 were run again from r²SCAN's own ground state, which stops sooner, with less of that transfer, and those are the values here. Where a transfer is real, the first value may be the better one. PBEsol's correction for the images takes the new dipole too. At first r²SCAN gave 461.00 eV.", "doubt": "Its energy was slow to settle, probably as electrons drifted into a level that the hole pulls down. So every functional's value may include some or all of that transfer, and a measured line may be split, or lie higher. ", "binding_energy_eV": {"r²SCAN": 461.21, "HSE06": 461.38, "PBEsol": 460.84}, "shifts": [{"from": "free Ti(OiPr)4's Ti bonded to 4 O", "eV": {"r²SCAN": -1.09, "HSE06": -1.09, "PBEsol": -1.13}, "initial-state_part_in_r²SCAN_eV": -0.14, "final-state_part_in_r²SCAN_eV": -0.95}], "in_r²SCAN": {"bader_charge_without_and_with_the_hole_e": [2.25, 2.03], "species'_gain_of_bader_electrons_with_the_hole": 0.17, "correction_for_the_hole's_images_already_included_eV": 2.57}}, {"line": "O 1s", "atom": "O2", "which_is": "O in Ti(OiPr)4, bonded to C and Ti", "atoms_like_it_with_itself": 4, "bond_lengths_ang": {"C": [1.42], "Ti": [1.85]}, "hydrogen_bonds": ["accepted from N, 2.05 Å from the H"], "height_over_the_clean_face's_outermost_heavy_atom_ang": 1.8, "binding_energy_eV": {"r²SCAN": 534.85, "HSE06": 534.83, "PBEsol": 534.96}, "shifts": [{"from": "free Ti(OiPr)4's O bonded to C and Ti", "eV": {"r²SCAN": -1.48, "HSE06": -1.5, "PBEsol": -1.48}, "initial-state_part_in_r²SCAN_eV": -0.58, "final-state_part_in_r²SCAN_eV": -0.9}], "in_r²SCAN": {"bader_charge_without_and_with_the_hole_e": [-1.18, -0.71], "species'_gain_of_bader_electrons_with_the_hole": 0.09, "range_of_the_like_atoms'_initial-state_shifts_from_this_one_eV": [-0.01, 0.08], "correction_for_the_hole's_images_already_included_eV": 2.51}}, {"line": "C 1s", "atom": "C3", "which_is": "C in Ti(OiPr)4, bonded to H, O and 2 C", "atoms_like_it_with_itself": 4, "bond_lengths_ang": {"H": [1.1], "O": [1.42], "C": [1.52, 1.52]}, "height_over_the_clean_face's_outermost_heavy_atom_ang": 3.3, "binding_energy_eV": {"r²SCAN": 290.42, "HSE06": 290.46, "PBEsol": 290.44}, "shifts": [{"from": "free Ti(OiPr)4's C bonded to H, O and 2 C", "eV": {"r²SCAN": -1.33, "HSE06": -1.37, "PBEsol": -1.35}, "initial-state_part_in_r²SCAN_eV": -0.49, "final-state_part_in_r²SCAN_eV": -0.84}], "in_r²SCAN": {"bader_charge_without_and_with_the_hole_e": [0.58, -0.54], "species'_gain_of_bader_electrons_with_the_hole": 0.08, "range_of_the_like_atoms'_initial-state_shifts_from_this_one_eV": [-0.07, 0.14], "correction_for_the_hole's_images_already_included_eV": 2.6}}, {"line": "C 1s", "atom": "C4", "which_is": "C in Ti(OiPr)4, bonded to 3 H and C", "atoms_like_it_with_itself": 8, "bond_lengths_ang": {"H": [1.09, 1.09, 1.09], "C": [1.52]}, "height_over_the_clean_face's_outermost_heavy_atom_ang": 5.7, "binding_energy_eV": {"r²SCAN": 289.02, "HSE06": 289.02, "PBEsol": 289.04}, "shifts": [{"from": "free Ti(OiPr)4's C bonded to 3 H and C", "eV": {"r²SCAN": -1.13, "HSE06": -1.15, "PBEsol": -1.12}, "initial-state_part_in_r²SCAN_eV": -0.46, "final-state_part_in_r²SCAN_eV": -0.67}], "in_r²SCAN": {"bader_charge_without_and_with_the_hole_e": [-0.02, -1.1], "species'_gain_of_bader_electrons_with_the_hole": 0.08, "range_of_the_like_atoms'_initial-state_shifts_from_this_one_eV": [-0.15, 0.28], "correction_for_the_hole's_images_already_included_eV": 2.84}}, {"line": "N 1s", "atom": "N5", "which_is": "surface N bonded to 2 H and Si, and to Ti of the species", "atoms_like_it_with_itself": 1, "bond_lengths_ang": {"H": [1.02, 1.02], "Si": [1.77], "species Ti": [2.39]}, "hydrogen_bonds": ["donated to N, 2.17 Å from the H"], "height_over_the_clean_face's_outermost_heavy_atom_ang": 0.1, "binding_energy_eV": {"r²SCAN": 402.26, "HSE06": 402.31, "PBEsol": 402.22}, "shifts": [{"from": "the substrate's own line", "eV": {"r²SCAN": 1.84, "HSE06": 1.88, "PBEsol": 1.67}, "initial-state_part_in_r²SCAN_eV": 1.21, "final-state_part_in_r²SCAN_eV": 0.63}], "in_r²SCAN": {"bader_charge_without_and_with_the_hole_e": [-1.62, -1.45], "correction_for_the_hole's_images_already_included_eV": 2.31}}], "agreement_of_the_functionals": {"shifts_whose_sign_they_agree_on": 5, "shifts_whose_sign_they_disagree_on": 0, "their_mean_span": "0.07 eV, or 5% of the shifts' mean size"}, "clean_face's_top_atoms'_binding_energies_in_r²SCAN_eV": ["N bonded to 2 H and Si, 0.0 Å deep: 402.16", "N bonded to H and 2 Si, 1.5 Å deep: 400.95", "N bonded to 3 Si, 1.2 Å deep: 400.59", "N bonded to 3 Si, 2.9 Å deep: 400.64"], "structure": {"about": "In Å, with z along the outward normal. The atoms with lines are numbered, and the rest of the species and the slab's nearest atoms follow.", "cell_ang": [[13.158, 0.0, 0.0], [-6.579, 11.395, 0.0], [0.0, 0.0, 26.0]], "atoms": ["Ti1 0.00 0.00 0.00", "O2 0.07 -1.76 -0.59", "C3 -2.38 1.45 0.92", "C4 1.69 -0.24 3.34", "N5 0.24 0.65 -2.29", "C 1.50 -3.10 0.84", "C 0.25 -3.05 -0.02", "C -0.98 -3.45 0.79", "H 1.34 -2.55 1.76", "H 1.75 -4.14 1.10", "H 2.35 -2.66 0.32", "H 0.36 -3.74 -0.86", "H -0.86 -4.47 1.18", "H -1.10 -2.77 1.64", "H -1.89 -3.42 0.19", "C 0.91 3.34 0.28", "C 2.00 2.31 0.02", "C 3.20 2.51 0.94", "O 1.52 1.00 0.18", "H 0.09 3.23 -0.43", "H 0.51 3.21 1.29", "H 1.30 4.35 0.19", "H 2.34 2.42 -1.02", "H 3.94 1.73 0.77", "H 3.67 3.48 0.77", "H 2.88 2.46 1.98", "C 0.30 0.26 2.97", "C -0.71 0.00 4.08", "O -0.16 -0.37 1.79", "H 2.08 0.33 4.18", "H 1.65 -1.29 3.62", "H 2.36 -0.12 2.49", "H 0.36 1.34 2.79", "H -0.78 -1.08 4.27", "H -1.69 0.37 3.81", "H -0.39 0.48 5.01", "C -3.43 0.41 1.28", "C -2.99 2.79 0.54", "O -1.57 0.97 -0.15", "H -4.02 0.74 2.13", "H -2.94 -0.53 1.55", "H -4.10 0.22 0.44", "H -1.74 1.61 1.80", "H -3.58 3.19 1.37", "H -2.21 3.50 0.29", "H -3.66 2.68 -0.32", "H -0.21 1.56 -2.17", "H 1.23 0.87 -2.39", "Si -0.31 -0.11 -3.79", "H -1.58 -2.27 -1.68", "H 3.04 -3.23 -1.57", "H -3.46 0.73 -1.55", "H 1.92 2.83 -3.21", "H 4.46 1.60 -1.53", "H 3.07 4.61 -1.54", "H -4.69 1.68 -2.20", "H 1.92 -2.13 -2.10", "H -2.72 4.09 -2.05", "H -2.31 -3.70 -2.22", "H 0.12 -2.27 -3.11", "N -2.22 -2.70 -2.33", "N -4.02 0.94 -2.37", "N 2.56 -2.86 -2.37", "H -2.00 5.49 -1.57", "N 2.54 4.79 -2.38", "N 0.41 -1.65 -3.86", "N -2.00 -0.32 -3.66", "H 1.92 5.58 -2.25", "N 2.23 2.11 -3.86", "N 4.50 1.06 -2.38"]}, "run_times": ["the ground state of a slab in VASP, in PBEsol and then r²SCAN and then HSE06, with its answer to a field (204 atoms): 2,428 s on 16 vCPUs (AMD EPYC).", "a core hole of a slab in VASP, in PBEsol and then r²SCAN and then HSE06, 5 runs (204 atoms): 1,132 to 2,055 s each on 16 vCPUs (AMD EPYC, Intel Xeon).", "a core hole of a slab in VASP, in r²SCAN and then HSE06 (204 atoms): 1,485 s on 16 vCPUs (AMD EPYC)."]}